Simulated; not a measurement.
{"title": "HF breaking the Si–Si back bond of (*Si)₃Si(OH), with H₂O as the proton's relay, on Si(111), with one OH on each top Si atom", "sort": "cleavage of a back bond", "process": "chemical etching, by neutral molecules or atoms in a vacuum, with no ions, light or solvent", "equation": "(*Si)₃Si(OH) + HF(g) + H₂O(g) → (*Si)₂SiF(OH) + *SiH + H₂O(g)", "notation": "A star marks an atom that is bound to the rest of the solid, a dot a dangling bond, and (g) one molecule or atom in the gas.", "surface": "Si(111), with one OH on each top Si atom.", "molecules": ["HF, hydrogen fluoride", "H₂O, water"], "series": [{"series": "A molecule breaks one of a surface atom's bonds (the proton's relay: H₂O; the surface: Si(111), with one OH on each top Si atom; the site: 1; the bond: to *Si (a back bond); the atom's end groups: (OH); the atom's bonds to the solid: 3)", "what_changes": "the etchant", "here": "HF"}, {"series": "A molecule breaks one of a surface atom's bonds (the etchant: HF; the surface: Si(111), with one OH on each top Si atom; the site: 1; the bond: to *Si (a back bond); the atom's end groups: (OH); the atom's bonds to the solid: 3)", "what_changes": "the proton's relay", "here": "H₂O"}, {"series": "A molecule breaks one of a surface atom's bonds (the etchant: HF; the proton's relay: H₂O; the atom's end groups: (OH); the atom's bonds to the solid: 3; the kind of bond: one to the solid)", "what_changes": "the surface and its site, and where an atom has unlike bonds the one that breaks", "here": "Si(111), with one OH on each top Si atom; site 1; (*Si)₃Si(OH); bond to *Si (a back bond)"}], "method": {"slab": "The slab was cut from the bulk crystal, with 3 bilayers and an H-capped back. The lowest bilayer and its H are held. The best arrangements from annealing with the learned potential PET-MAD-S were at most 0.01 eV lower in DFT. For this record DFT relaxed all but the 27 held atoms of the slab's 81 (Si₅₄H₁₈O₉), in a periodic cell of 11.53 by 11.53 Å at 120° (1.15 nm²) that is 25 Å high. The cell's sides and the held atoms' places were set beforehand, with our DFT code, another plane-wave PAW code.", "dft": "Plane-wave PAW DFT in VASP 6.6.1, with a cutoff of 500 eV, a 2×2 mesh of k-points shifted from Γ by 0.5 and 0.5 of a step, Gaussian smearing of 0.01 eV and a dipole correction. Each gas is one molecule in a box, at the same cutoff. The PAW datasets are VASP's F_GW_new, H_GW, O_GW_new and Si, whose projectors are applied in real space on slabs. Structures were converged on r²SCAN+rVV10's own forces, to 0.03 eV/Å unless a doubt says otherwise, by our optimiser, in which a learned potential only chooses the next point. Each energy is then a single point from a fresh start, with its total moment held at a whole number. Where a closed shell on a slab had orbitals that polarise easily, or a narrow gap, a start with opposed moments was tried too, and a triplet if that won, if the gap was narrow or, in r²SCAN+rVV10, if one atom had filled and empty levels close together. A molecule with a small gap was tried at other total moments. Other methods began from r²SCAN+rVV10's moments, and on a slab kept an open shell's total. The lowest state is given, and that search can miss a lower one. The values in HSE06-D3(BJ), rev-vdW-DF2 and RPBE are such single points on r²SCAN+rVV10's structures, and not those methods' own minima or saddles. RPBE has no dispersion term, so can put a state that dispersion binds, as it does a large adsorbed molecule, far too high. Short launches in RPBE start each run, seed its spins, and print the charges of r²SCAN+rVV10's orbitals, which they then hold still. Their energies and forces, of which VASP can warn, aren't used. HSE06's exact exchange is on VASP's coarser grid (PRECFOCK = Fast), which by an estimate puts about 1% of such cases off by 0.02 to 0.05 eV, or over 10% of a small value.", "search": "Paths were searched with the potential PET-MAD (PET-MAD-S 1.6, learned from r²SCAN without spin), with D3(BJ) added. From 3 choices of reacting atoms it relaxed 179 poses with the bonds half made, tried to climb from 27 of them to saddles, and drove the bonds from 16 other starts, and found 14 paths, repeats included. 7 of the lowest paths were then tried in DFT. The record gives one that runs downhill from the gas if there is one, and otherwise the lowest, preferring those without side reactions. Each saddle has a negative curvature in DFT, and was followed down on both sides. A lower path, or another reaction altogether, may exist. Any barrier between the gas and the path's start wasn't searched for in DFT. Beside those counts, a second search from 40 new starts, with another learned potential, offered DFT one further path. The path that is given came from it. The lowest product was also sought by a second search, from new starts. Adsorbed forms were then sought again, by 236 relaxations on PET-MAD, this time also keeping those in which a proton passes to a base. DFT relaxed none of the new forms. DFT also relaxed an adsorbed form that an earlier search had met on this surface, for this step or another. That gave the adsorbed complex.", "clusters": "A value “on a cluster” is the slab's in HSE06-D3(BJ), plus the named method's less HSE06-D3(BJ)'s on H19FO2Si7, which is cut from each structure around the reacting atoms, with H on its 15 cut bonds. A gas is its own cluster. Those runs are PySCF's, all-electron and scalar-relativistic (X2C), with density fitting and no counterpoise correction. The functionals are in x2c-TZVPPall with added diffuse functions, and the VV10 and rVV10 terms are evaluated on densities that were converged without them. CCSD(T) is on restricted Hartree–Fock orbitals in x2c-TZVPPall, with a frozen core, and without the empty natural orbitals that MP2 and HSE06 hardly fill. MP2 adds those orbitals and the step to x2c-QZVPPall with diffuse functions, without extrapolating. Whatever the cluster leaves out, such as most of a molecule's binding by dispersion, stays the hybrid's. As a test of the cut, the change from r²SCAN+rVV10 to HSE06-D3(BJ) in the barrier differs by 0.01 eV between cluster and slab, or 0% of that value. In six steps of deposition, ωB97M-V's values on a cluster lay a mean 0.07 eV (6%) from its values on the whole slab in our DFT code, mostly binding more, and 0.19 eV (25%) for one adsorption.", "zero_point_terms": "They are harmonic, from the vibrations of 14 atoms at and around the reacting bonds, with all the others held. DFT's are from central differences of 0.03 Å, which soften the turning of an X–H, so that a free H₂'s or HF's reads up to about 200i cm⁻¹. "}, "known_errors": ["Where 17 saddles from the same search were set against experiments, mostly for small molecules on silicon and metals, r²SCAN+rVV10's energy from the gas was off by 0.38 eV on average (70% of their mean size), and too low in 16. Against seven measured activation energies of eliminations from silanes, halodisilanes and germanes in the gas, r²SCAN+rVV10 with zero-point terms was off by 0.18 eV on average (8%), and missed our mark on the changes between like reactions (0.28 eV off, or about 100% of their mean size). On those molecules ωB97M-V (7%) and CCSD(T) (5%) met our marks. The highest step of one atom's removal didn't predict the measured activation energies of eight whole etches of Si and SiO₂, and missed our mark. Three of those, all by halogens or their atoms, had a stage for which no path to a stable product was found, and the other five were off by 0.8 eV on average (about 80%). These checks, and any counts of repeated searches, are from calculations in our DFT code, another code. The quickest 26 of 28 steps that were searched afresh in both codes had the same sort of outcome, though in one a search found only a part of the path. Their r²SCAN+rVV10 barriers and other energies differed by a mean 0.018 eV (under 2%), and by at most 0.05 eV but for two reaction energies (0.13 and 0.28 eV), whose searches probably found different products. The other 2 weren't compared.", "In a random 44 steps with a whole barrier, a harder search from another seed moved that by a mean 0.04 eV (3%), and lowered no highest saddle by over 0.05 eV, but in two it found only a barrier 0.3 or 0.5 eV (5 or 48%) higher. Of eight with a partial or stray path, it lowered one by 1.05 eV (75% of those barriers' mean). Of 11 with no barrier, it gave a saddle in one. ", "Energies are electronic ones, extrapolated to no smearing, with no zero-point, thermal or entropy terms and no spin–orbit coupling. They hold for this slab and coverage, and the slab's size wasn't varied for this case.", "A lower adsorbed form may still lie nearby. "], "doubts": ["The full, ordered layer is an idealised ending.", "Some of these results are doubtful; see the notes after them."], "reacting_bonds": {"mechanism_searched": "The reacting Si atom gains F, and the Si atom from which it parts gains H. The proton goes by way of H₂O, which takes it and gives up one of its own.", "site_and_mechanism": "by a relay", "bonds_to_form": ["Si46–F82", "O84–H83", "Si43–H85"], "bonds_to_break": ["F82–H83", "O84–H85", "Si46–Si43"]}, "outcome": "Three saddles were found on the path.", "values": [{"quantity": "barrier", "definition": "The energy of saddle 2 less that of the adsorbed complex. It's the path's largest rise from a minimum to a later saddle. The path itself starts 0.58 eV above the latter, and no barrier between those two was calculated.", "eV": {"r²SCAN+rVV10": 1.92, "CCSD(T) on a cluster": 2.24, "HSE06-D3(BJ)": 2.18, "rev-vdW-DF2": 1.91, "RPBE": 2.27, "ωB97M-V on a cluster": 2.08}, "agreement": "The slab's 3 methods with dispersion span 0.27 eV, or 14% of r²SCAN+rVV10's value.", "zero_point_term_to_add_eV": {"r²SCAN+rVV10": -0.1}}, {"quantity": "saddle's energy from the gas", "definition": "The energy of saddle 2 less that of the reactants apart. It's negative where the saddle lies below the gas's level.", "eV": {"r²SCAN+rVV10": 0.13, "CCSD(T) on a cluster": 0.78, "HSE06-D3(BJ)": 0.55, "rev-vdW-DF2": 0.2, "RPBE": 1.45, "ωB97M-V on a cluster": 0.57}, "agreement": "The slab's 3 methods with dispersion agree on the sign, and span 0.42 eV, or 323% of r²SCAN+rVV10's value. RPBE, without dispersion, has the same sign as r²SCAN+rVV10.", "zero_point_term_to_add_eV": {"r²SCAN+rVV10": 0.08}}, {"quantity": "reverse barrier", "definition": "The energy of saddle 2 less that of the path's end. It's the largest such rise on the way back from the path's end.", "eV": {"r²SCAN+rVV10": 1.56, "CCSD(T) on a cluster": 1.98, "HSE06-D3(BJ)": 1.66, "rev-vdW-DF2": 1.44, "RPBE": 1.75, "ωB97M-V on a cluster": 1.92}, "agreement": "The slab's 3 methods with dispersion span 0.22 eV, or 14% of r²SCAN+rVV10's value.", "zero_point_term_to_add_eV": {"r²SCAN+rVV10": -0.07}}, {"quantity": "adsorption energy", "definition": "The energy of the adsorbed complex less that of the reactants apart. It's negative where the gas binds, before it reacts. Only places near the reacting sites were searched.", "eV": {"r²SCAN+rVV10": -1.79, "CCSD(T) on a cluster": -1.46, "HSE06-D3(BJ)": -1.64, "rev-vdW-DF2": -1.71, "RPBE": -0.82, "ωB97M-V on a cluster": -1.51}, "agreement": "The slab's 3 methods with dispersion agree on the sign, and span 0.15 eV, or 8% of r²SCAN+rVV10's value. RPBE, without dispersion, has the same sign as r²SCAN+rVV10.", "zero_point_term_to_add_eV": {"r²SCAN+rVV10": 0.18}}, {"quantity": "reaction energy", "definition": "The energy of the products apart less that of the reactants apart. It's negative where the step releases energy. The surface after was relaxed from this path's end, and may not be in its lowest form.", "eV": {"r²SCAN+rVV10": -0.85, "CCSD(T) on a cluster": -0.73, "HSE06-D3(BJ)": -0.6, "rev-vdW-DF2": -0.71, "RPBE": -0.11, "ωB97M-V on a cluster": -0.84}, "agreement": "The slab's 3 methods with dispersion agree on the sign, and span 0.25 eV, or 29% of r²SCAN+rVV10's value. RPBE, without dispersion, has the same sign as r²SCAN+rVV10.", "zero_point_term_to_add_eV": {"r²SCAN+rVV10": 0.05}}, {"quantity": "reaction energy before anything leaves", "definition": "The energy of the path's end less that of the reactants apart.", "eV": {"r²SCAN+rVV10": -1.44, "CCSD(T) on a cluster": -1.21, "HSE06-D3(BJ)": -1.12, "rev-vdW-DF2": -1.25, "RPBE": -0.3, "ωB97M-V on a cluster": -1.35}, "agreement": "The slab's 3 methods with dispersion agree on the sign, and span 0.32 eV, or 22% of r²SCAN+rVV10's value. RPBE, without dispersion, has the same sign as r²SCAN+rVV10.", "zero_point_term_to_add_eV": {"r²SCAN+rVV10": 0.15}}, {"quantity": "desorption energy of what leaves", "definition": "The energy of the products apart less that of the path's end. It includes the surface's relaxation afterwards, and no barrier to it was searched for.", "eV": {"r²SCAN+rVV10": 0.59, "CCSD(T) on a cluster": 0.48, "HSE06-D3(BJ)": 0.51, "rev-vdW-DF2": 0.53, "RPBE": 0.19, "ωB97M-V on a cluster": 0.5}, "agreement": "The slab's 3 methods with dispersion agree on the sign, and span 0.08 eV, or 14% of r²SCAN+rVV10's value. RPBE, without dispersion, has the same sign as r²SCAN+rVV10.", "zero_point_term_to_add_eV": {"r²SCAN+rVV10": -0.1}}], "rate_constants": {"about": "log₁₀ of rates in s⁻¹ over one saddle at one site, by harmonic transition-state theory. Each takes its method's energies, and r²SCAN+rVV10's quantum vibrations of the atoms that the zero-point terms cover, with those under 50 cm⁻¹ raised to that. The spread is that of the methods with dispersion. It isn't the whole error, since tunnelling, other paths, anharmonic motion and the other atoms' entropy are left out. None is given where a barrier is too low for the theory, or from a molecule that the method binds by under 3kT. They haven't been checked against measurements, and aren't rates of growth or etching.", "tables": [{"of": "From the adsorbed complex over saddle 2. The molecule can desorb instead, so this doesn't rank gases by how readily they react.", "rates": [{"celsius": 25, "log10_per_second": {"r²SCAN+rVV10": -18.3, "CCSD(T) on a cluster": -23.7, "HSE06-D3(BJ)": -22.8, "rev-vdW-DF2": -18.2, "RPBE": -24.2, "ωB97M-V on a cluster": -21.1}, "spread_in_decades": 5.5}, {"celsius": 250, "log10_per_second": {"r²SCAN+rVV10": -4.9, "CCSD(T) on a cluster": -8.0, "HSE06-D3(BJ)": -7.5, "rev-vdW-DF2": -4.9, "RPBE": -8.3, "ωB97M-V on a cluster": -6.5}, "spread_in_decades": 3.1}, {"celsius": 600, "log10_per_second": {"r²SCAN+rVV10": 2.2, "CCSD(T) on a cluster": 0.4, "HSE06-D3(BJ)": 0.7, "rev-vdW-DF2": 2.3, "RPBE": 0.2, "ωB97M-V on a cluster": 1.3}, "spread_in_decades": 1.9}]}, {"of": "Backwards from the path's end over saddle 2. The molecule can desorb instead, so this doesn't rank gases by how readily they react.", "rates": [{"celsius": 25, "log10_per_second": {"r²SCAN+rVV10": -13.5, "CCSD(T) on a cluster": -20.5, "HSE06-D3(BJ)": -15.1, "rev-vdW-DF2": -11.4, "RPBE": -16.6, "ωB97M-V on a cluster": -19.4}, "spread_in_decades": 9.1}, {"celsius": 250, "log10_per_second": {"r²SCAN+rVV10": -2.7, "CCSD(T) on a cluster": -6.7, "HSE06-D3(BJ)": -3.6, "rev-vdW-DF2": -1.5, "RPBE": null, "ωB97M-V on a cluster": -6.1}, "spread_in_decades": 5.2}, {"celsius": 600, "log10_per_second": {"r²SCAN+rVV10": 3.0, "CCSD(T) on a cluster": 0.6, "HSE06-D3(BJ)": 2.5, "rev-vdW-DF2": 3.7, "RPBE": null, "ωB97M-V on a cluster": 1.0}, "spread_in_decades": 3.1}]}]}, "notes": ["Where two minima follow each other on the path, the saddle between them wasn't located. They can differ in conformation or in bonding.", "A separate search over sites and conformers found no product of this equation alone that lies more than 0.05 eV below this path's."], "states": {"about": "All of these are r²SCAN+rVV10's, unless a key names another method. An atom's number is its place in the cell, and a bonded neighbour is any atom within about 1.3 times the sum of the covalent radii, which at a saddle can be a mere contact. Energies count from the surface before the step, with any arriving gas far away. An imaginary wavenumber is from DFT's curvature along a direction that the optimiser's model gave, so its size is roughly a lower limit. Stiff vibrations are the harmonic ones above 1300 cm⁻¹, of the atoms around the reacting bonds alone. A slab's gap and edges are those of the whole thin slab at its k-points, surface states and underside included, so they aren't the material's own. Those points omit Γ, so they can overstate even the slab's gap, and serve only to compare states. Where a molecule has no bound empty level, its LUMO is a state of its box. The dipole is the whole cell's, and is positive where its positive end is on top. Bader's charges are left out where their basins were doubtful, and on a slab with covalent bonds between like atoms, where their signs can mislead. Hirshfeld's are on another scale, and are usually several times smaller. ", "in_order": [{"state": "the surface before the step", "is": "a minimum", "lengths_Å": {"Si46–Si43": 2.35}, "stiff_vibrations_per_cm": [3772], "bonded_neighbours_Å": {"Si43": "Si47 2.34, Si28 2.35, Si52 2.35, Si46 2.35", "Si46": "O64 1.67, Si45 2.34, Si37 2.35, Si43 2.35"}, "hirshfeld_charges_e": {"Si43": -0.02, "Si46": 0.15}, "gap_eV": {"r²SCAN+rVV10": 1.3, "HSE06-D3(BJ)": 1.74}, "band_edges_from_the_vacuum_eV": {"r²SCAN+rVV10": {"highest_filled": -4.56, "lowest_empty": -3.26}, "HSE06-D3(BJ)": {"highest_filled": -4.92, "lowest_empty": -3.18}}, "dipole_e_Å": 0.24}, {"state": "the first arriving gas", "is": "a molecule of HF", "lengths_Å": {"F82–H83": 0.92}, "stiff_vibrations_per_cm": [4055], "bonded_neighbours_Å": {"F82": "H83 0.92", "H83": "F82 0.92"}, "hirshfeld_charges_e": {"F82": -0.22, "H83": 0.22}, "homo_lumo_gap_eV": {"r²SCAN+rVV10": 9.72, "HSE06-D3(BJ)": 10.73}}, {"state": "the second arriving gas", "is": "a molecule of H₂O", "lengths_Å": {"O84–H85": 0.96}, "stiff_vibrations_per_cm": [1629, 3778, 3882], "bonded_neighbours_Å": {"O84": "H85 0.96, H86 0.96", "H85": "O84 0.96"}, "hirshfeld_charges_e": {"O84": -0.31, "H85": 0.15}, "homo_lumo_gap_eV": {"r²SCAN+rVV10": 7.19, "HSE06-D3(BJ)": 7.95}}, {"state": "the adsorbed complex", "is": "a minimum off the path, the lowest that was found with the gas whole, which may lie at another site", "energy_eV": -1.79, "lengths_Å": {"O84–H83": 3.1, "F82–H83": 1.05, "O84–H85": 0.98, "H83–O64": 1.32, "O84–H65": 1.47}, "stiff_vibrations_per_cm": [1457, 1666, 1844, 2394, 3453, 3474], "bonded_neighbours_Å": {"O64": "H65 1.04, Si46 1.69", "H65": "O64 1.04", "F82": "H83 1.05", "H83": "F82 1.05", "O84": "H86 0.98, H85 0.98", "H85": "O84 0.98"}, "hirshfeld_charges_e": {"O64": -0.24, "H65": 0.11, "F82": -0.18, "H83": 0.11, "O84": -0.23, "H85": 0.12}, "gap_eV": {"r²SCAN+rVV10": 1.3, "HSE06-D3(BJ)": 1.73}, "dipole_e_Å": -0.13}, {"state": "the path's start", "is": "a minimum", "energy_eV": -1.22, "lengths_Å": {"Si46–F82": 3.14, "O84–H83": 1.41, "Si43–H85": 3.68, "F82–H83": 1.02, "O84–H85": 0.98, "Si46–Si43": 2.37}}, {"state": "saddle 1", "is": "a saddle", "energy_eV": -0.99, "lengths_Å": {"Si46–F82": 2.12, "O84–H83": 1.07, "Si43–H85": 3.48, "F82–H83": 1.36, "O84–H85": 1.02, "Si46–Si43": 2.37}, "angles_deg": {"H83–F82–Si46": 101, "Si43–Si46–F82": 85, "F82–H83–O84": 161, "H85–O84–H83": 99, "O84–H85–Si43": 88, "Si46–Si43–H85": 83}, "stiff_vibrations_per_cm": [1380, 1608, 1691, 2155, 2862, 3078, 3630], "bonded_neighbours_Å": {"Si43": "Si47 2.34, Si46 2.37, Si52 2.37, Si28 2.39", "Si46": "O64 1.68, F82 2.12, Si43 2.37, Si45 2.38, Si37 2.42", "F82": "Si46 2.12", "H83": "O84 1.07", "O84": "H86 1.00, H85 1.02, H83 1.07", "H85": "O84 1.02"}, "hirshfeld_charges_e": {"Si43": -0.02, "Si46": 0.17, "F82": -0.2, "H83": 0.12, "O84": -0.14, "H85": 0.13}, "gap_eV": {"r²SCAN+rVV10": 1.27, "HSE06-D3(BJ)": 1.71}, "dipole_e_Å": 0.28}, {"state": "intermediate 1", "is": "a minimum", "energy_eV": -1.23, "lengths_Å": {"Si46–F82": 1.76, "O84–H83": 1.08, "Si43–H85": 3.32, "F82–H83": 2.23, "O84–H85": 1.01, "Si46–Si43": 2.36}}, {"state": "intermediate 2", "is": "a minimum", "energy_eV": -1.2, "lengths_Å": {"Si46–F82": 1.77, "O84–H83": 1.03, "Si43–H85": 3.85, "F82–H83": 4.44, "O84–H85": 1.05, "Si46–Si43": 2.4}}, {"state": "saddle 2", "is": "a saddle", "energy_eV": 0.13, "lengths_Å": {"Si46–F82": 1.71, "O84–H83": 1.0, "Si43–H85": 1.86, "F82–H83": 3.59, "O84–H85": 1.34, "Si46–Si43": 2.78}, "angles_deg": {"H83–F82–Si46": 62, "Si43–Si46–F82": 79, "F82–H83–O84": 35, "H85–O84–H83": 109, "O84–H85–Si43": 154, "Si46–Si43–H85": 47}, "imaginary_wavenumber_per_cm": 1190, "stiff_vibrations_per_cm": [1646, 3083, 3136, 3525], "bonded_neighbours_Å": {"Si43": "H85 1.86, Si47 2.36, Si52 2.36, Si28 2.42, Si46 2.78", "Si46": "O64 1.68, F82 1.71, Si45 2.33, Si37 2.49, Si43 2.78", "F82": "Si46 1.71", "H83": "O84 1.00", "O84": "H83 1.00, H86 1.00", "H85": "Si43 1.86"}, "hirshfeld_charges_e": {"Si43": 0.0, "Si46": 0.23, "F82": -0.19, "H83": 0.12, "O84": -0.17, "H85": 0.03}, "gap_eV": {"r²SCAN+rVV10": 1.26, "HSE06-D3(BJ)": 1.69}, "dipole_e_Å": 0.1}, {"state": "intermediate 3", "is": "a minimum", "energy_eV": -1.33, "lengths_Å": {"Si46–F82": 1.68, "O84–H83": 1.0, "Si43–H85": 1.51, "F82–H83": 3.34, "O84–H85": 2.73, "Si46–Si43": 3.32}, "other_bonds_since_the_reactants": "Si46–O84 formed"}, {"state": "saddle 3", "is": "a saddle", "energy_eV": -1.27, "lengths_Å": {"Si46–F82": 1.65, "O84–H83": 0.98, "Si43–H85": 1.5, "F82–H83": 3.41, "O84–H85": 3.29, "Si46–Si43": 3.36}, "angles_deg": {"H83–F82–Si46": 64, "Si43–Si46–F82": 65, "F82–H83–O84": 12, "H85–O84–H83": 119, "O84–H85–Si43": 105, "Si46–Si43–H85": 21}, "stiff_vibrations_per_cm": [1657, 2095, 3473, 3519, 3581], "bonded_neighbours_Å": {"Si43": "H85 1.50, Si28 2.32, Si47 2.32, Si52 2.34", "Si46": "F82 1.65, O64 1.66, Si45 2.40, Si37 2.43", "F82": "Si46 1.65", "H83": "O84 0.98", "O84": "H86 0.97, H83 0.98", "H85": "Si43 1.50"}, "hirshfeld_charges_e": {"Si43": 0.04, "Si46": 0.31, "F82": -0.18, "H83": 0.11, "O84": -0.25, "H85": -0.09}, "gap_eV": {"r²SCAN+rVV10": 1.29, "HSE06-D3(BJ)": 1.72}, "dipole_e_Å": 0.09}, {"state": "the path's end", "is": "a minimum", "energy_eV": -1.44, "lengths_Å": {"Si46–F82": 1.63, "O84–H83": 0.98, "Si43–H85": 1.49, "F82–H83": 3.34, "O84–H85": 4.8, "Si46–Si43": 3.35}, "stiff_vibrations_per_cm": [1660, 2098, 3290, 3513, 3800], "bonded_neighbours_Å": {"Si43": "H85 1.49, Si28 2.30, Si47 2.33, Si52 2.33", "Si46": "F82 1.63, O64 1.66, Si45 2.36, Si37 2.38", "F82": "Si46 1.63", "H83": "O84 0.98", "O84": "H86 0.96, H83 0.98", "H85": "Si43 1.49"}, "hirshfeld_charges_e": {"Si43": 0.04, "Si46": 0.29, "F82": -0.18, "H83": 0.12, "O84": -0.26, "H85": -0.09}, "gap_eV": {"r²SCAN+rVV10": 1.31, "HSE06-D3(BJ)": 1.75}, "dipole_e_Å": 0.01}, {"state": "the surface after the step", "is": "a minimum", "lengths_Å": {"Si46–F82": 1.62, "Si43–H85": 1.49, "Si46–Si43": 3.39}, "stiff_vibrations_per_cm": [2113, 3417], "bonded_neighbours_Å": {"Si43": "H85 1.49, Si28 2.31, Si47 2.33, Si52 2.33", "Si46": "F82 1.62, O64 1.66, Si45 2.37, Si37 2.38", "F82": "Si46 1.62", "H85": "Si43 1.49"}, "hirshfeld_charges_e": {"Si43": 0.04, "Si46": 0.3, "F82": -0.18, "H85": -0.09}, "gap_eV": {"r²SCAN+rVV10": 1.3, "HSE06-D3(BJ)": 1.74}, "band_edges_from_the_vacuum_eV": {"r²SCAN+rVV10": {"highest_filled": -4.89, "lowest_empty": -3.58}, "HSE06-D3(BJ)": {"highest_filled": -5.24, "lowest_empty": -3.5}}, "dipole_e_Å": 0.03}, {"state": "the leaving gas", "is": "a molecule of H₂O", "lengths_Å": {"O84–H83": 0.96}, "stiff_vibrations_per_cm": [1635, 3781, 3885], "bonded_neighbours_Å": {"H83": "O84 0.96", "O84": "H86 0.96, H83 0.96"}, "hirshfeld_charges_e": {"H83": 0.15, "O84": -0.31}, "homo_lumo_gap_eV": {"r²SCAN+rVV10": 7.2, "HSE06-D3(BJ)": 7.96}}]}, "structures": {"about": "Positions in Å of the reacting groups and the atoms that hold them, with the vacuum along +z. The minima and saddles are r²SCAN+rVV10's. The slab is periodic in its plane, so two bonded atoms may be printed a cell apart.", "the path's start": "Si28 1.91 5.53 11.49; Si37 5.77 5.51 13.66; Si43 1.89 5.50 13.89; Si45 3.84 2.22 13.87; Si46 3.90 4.47 14.61; Si47 1.92 7.75 14.56; Si52 -0.12 4.41 14.54; O64 4.22 4.68 16.23; F82 2.07 3.19 16.81; H83 1.96 4.12 17.22; O84 1.50 5.36 17.70; H85 0.60 5.26 17.33; H86 1.85 6.16 17.27", "saddle 1": "Si28 1.92 5.53 11.47; Si37 5.67 5.45 13.72; Si43 1.89 5.49 13.85; Si45 3.86 2.23 13.87; Si46 3.78 4.42 14.81; Si47 1.89 7.74 14.52; Si52 -0.13 4.42 14.48; O64 4.28 4.93 16.33; F82 2.38 3.53 16.13; H83 2.08 4.59 16.94; O84 1.53 5.37 17.42; H85 0.60 5.14 17.06; H86 1.77 6.26 17.04", "saddle 2": "Si28 1.98 5.56 11.52; Si37 5.68 5.44 13.84; Si43 1.98 5.60 13.94; Si45 3.81 2.14 13.71; Si46 4.00 4.04 15.05; Si47 1.79 7.89 14.46; Si52 0.03 4.43 14.58; O64 5.04 3.68 16.33; F82 2.68 3.64 16.06; H83 4.32 6.80 16.55; O84 3.46 6.31 16.61; H85 3.13 5.84 15.39; H86 2.76 7.02 16.72", "saddle 3": "Si28 1.87 5.58 11.32; Si37 5.78 5.50 13.95; Si43 1.84 5.59 13.64; Si45 3.94 2.18 13.86; Si46 4.35 4.07 15.29; Si47 1.97 7.74 14.50; Si52 0.04 4.39 14.52; O64 5.33 3.42 16.46; F82 2.89 4.04 16.05; H83 4.90 6.70 16.77; O84 4.23 5.98 16.75; H85 3.14 4.89 13.85; H86 3.38 6.45 16.71", "the path's end": "Si28 1.86 5.59 11.29; Si37 5.87 5.49 13.95; Si43 1.89 5.56 13.59; Si45 3.90 2.11 13.88; Si46 4.43 4.03 15.15; Si47 1.98 7.69 14.52; Si52 0.10 4.38 14.51; O64 5.34 3.39 16.37; F82 3.24 4.74 16.01; H83 5.75 6.48 17.35; O84 5.46 5.67 17.81; H85 3.19 4.82 13.67; H86 4.51 5.77 17.87"}, "notes_on_the_results": {"doubts": ["The path's start lies 0.58 eV above the adsorbed complex. No path up to it was converged, so a higher saddle may lie there."]}, "run_times": ["search for the step's paths with the learned potential PET-MAD and D3(BJ) (86 atoms): 7,081 s on 16 vCPUs (AMD EPYC).", "starts for a second search with the learned potential PET-MAD and D3(BJ) (86 atoms): 374 s on 8 vCPUs (AMD EPYC).", "searches for saddles and their ends with a learned potential, and not DFT (86 atoms): 267 s on one shared H100.", "single points on a second search's paths with the learned potential PET-MAD and D3(BJ) (86 atoms): 75 s on 4 vCPUs (Intel Xeon).", "search for the lowest product with the learned potential PET-MAD and D3(BJ), 2 runs (83 to 86 atoms): 256 to 280 s each on 16 vCPUs (AMD EPYC, Intel Xeon).", "first guesses at the step's saddles with the learned potential PET-MAD and D3(BJ) (83 atoms): 371 s on 16 vCPUs (AMD EPYC).", "relaxations with a learned potential, and not DFT (83 atoms): 35 s on one shared H100.", "checks of the proposed structures with the learned potential PET-MAD and D3(BJ) (83 atoms): 17 s on 8 vCPUs (AMD EPYC).", "search for adsorbed complexes with the learned potential PET-MAD and D3(BJ), 2 runs (86 atoms): 808 to 927 s each on 16 vCPUs (AMD EPYC).", "single points of a molecule or a capped cluster in HSE06-D3(BJ), ωB97M-V, r²SCAN+rVV10, in a triple-zeta basis, in PySCF, 5 runs (2 to 26 atoms): 8 to 216 s each on 8 vCPUs (AMD EPYC).", "CCSD(T) of a molecule or a capped cluster in a triple-zeta basis, with MP2 in a quadruple-zeta one, in PySCF, 7 runs (24 to 29 atoms): 622 to 3,284 s each on 16 vCPUs (AMD EPYC, Intel Xeon).", "CCSD(T) of a molecule or a capped cluster in a triple-zeta basis, with MP2 in a quadruple-zeta one, in PySCF, 3 runs (2 to 3 atoms): 6 to 10 s each on 8 vCPUs (AMD EPYC).", "single points of a molecule or a capped cluster in HSE06-D3(BJ), ωB97M-V, r²SCAN+rVV10, in a triple-zeta basis, in PySCF, 5 runs (29 atoms): 199 to 231 s each on 16 vCPUs (AMD EPYC)."]}